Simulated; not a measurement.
{"formula": "CaMg2BiP", "space_group": "P3m1", "property": "band gap under pressure", "method": {"name": "r²SCAN+rVV10, from cells of slightly less and more volume with the shape and atoms relaxed, at 0 K", "program": "dft", "known_error": "In our tests of r²SCAN on nine mostly stiff crystals without moments, the gap's dE/d ln V was on average 1.0 eV from the measured one and its dE/dP 7 meV per GPa, though a soft crystal's error per GPa can be many times that."}, "notes": ["The remaining notes are on the crystal's structure and ground state.", "Without spin–orbit coupling, the gap in r²SCAN+rVV10 of a compound of Pb, Bi or Po can be far wider than the real one, as it is in PbTe and Bi₂Te₃.", "With spin–orbit coupling a gap in r²SCAN+rVV10 is usually too narrow, so it needn't be nearer the real one than the gap without."], "caution": "Some of these results are doubtful; see the notes after them.", "structure": {"cell": {"a": 4.475, "c": 7.311}, "sites": [["Ca", "1a", 0, 0, 0], ["Mg", "1b", "1/3", "2/3", 0.3309], ["Mg", "1c", "2/3", "1/3", 0.5899], ["Bi", "1b", "1/3", "2/3", 0.7403], ["P", "1c", "2/3", "1/3", 0.2336]], "relaxed_in": "r²SCAN+rVV10", "starting_structure": "a calculated one from the Open Quantum Materials Database"}, "values": {"gap_slope_with_pressure_meV_per_GPa": -19.3, "gap_slope_with_log_volume_eV": 0.95, "least_direct_gap_slope_with_log_volume_eV": -3.33, "hydrostatic_bulk_modulus_GPa": 49.1}, "ground_state": {"method": "r²SCAN+rVV10", "program": "dft", "energy_above_hull_meV_per_atom": 65, "band_gap_eV": 0.99, "band_gap_with_spin_orbit_eV": 0.44, "magnetic_order": "none"}, "notes_on_the_results": {"notes": ["With 2% less and more volume (steps of 0.02 in ln V), and the shape and atoms relaxed, the pressure changes by +1.02 and −0.94 GPa, which is a bulk modulus of 49.1 GPa. Each 1% of volume changes a by 0.31% and c by 0.39%.", "The r²SCAN+rVV10 gap changes by −20 meV when squeezed and by +18 meV when stretched, so dE/d ln V is 0.95 eV and dE/dP is −19.3 meV per GPa.", "The least direct gap changes by +66 meV when squeezed and by −67 meV when stretched, so its dE/d ln V is −3.33 eV and its dE/dP is 67.9 meV per GPa.", "A slope of under 1 eV in the volume is within the method's error, so even its sign is unsure.", "Spin–orbit coupling more than halves the gap in r²SCAN+rVV10, so these values, which leave it out, may be far off."]}, "run_times": {"this_property": ["r²SCAN+rVV10 relaxation in a fixed cell, 4 runs (5 atoms, 375 k-points): from 6 s (3 steps) to 10 s (4 steps) on 16 vCPUs (AMD EPYC), summing to 31 s.", "r²SCAN+rVV10 relaxation in a fixed cell (5 atoms, 375 k-points, 1 step): 8 s on 4 vCPUs (AMD EPYC).", "r²SCAN+rVV10 single point with band energies, 3 runs (5 atoms, bands at 47 k-points): from 7 s to 9 s (both of those: 100 k-points) on 4 vCPUs (AMD EPYC), summing to 23 s.", "Together these used 10 vCPU-minutes."]}}